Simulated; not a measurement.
{"formula": "ScHf2Co3", "space_group": "P4/mmm", "property": "optical response and colour of a metal", "method": {"name": "r²SCAN", "program": "dft", "known_error": "In our tests on 21 metals, its reflectance near 633 nm missed the measured one by 4 percentage points in the median, but by 19 to 28 in copper, TiN and AuAl₂, and in an earlier test by 38 in VN."}, "notes": ["The spectrum is that of independent particles, without local fields or spin–orbit coupling. The free electrons' damping isn't calculated, but taken as 0.1 eV. The transitions between bands are smeared by 0.1 eV, and their lifetimes, which would smooth peaks and dips, are left out.", "A reflectance is a flat surface's at normal incidence, and the colour is that of its mirror reflection in daylight. They and ε are means over polarisations. The film is free-standing and has that mean ε, and the sunlight is AM1.5G. The sphere is far smaller than the wavelength, and a value for a range is a mean over photon energy.", "These are the figures of the magnetic order that is given, and can change much with that order. The plasma energy and colour can be far off if the moments are false.", "The lowest plasmon is taken as the first energy at which ε₁ rises through zero with an ε₂ under 2, or under 5 if that zero is sharp. The strongest peak of energy loss can lie far higher. Over 8 eV ε₁ often grazes zero, so the plasmon can be many eV wide, and another zero could have counted. Its energy hasn't been tested against measurement.", "The remaining notes are on the crystal's structure and ground state.", "r²SCAN can give a metal moments that are too large, or that the real one lacks, and can choose the wrong order."], "values": {"unscreened_plasma_energy_of_free_electrons_eV": 4.21, "least_unscreened_plasma_energy_over_polarisations_eV": 3.75, "polarisation_of_plasmon_and_onset": "across c", "lowest_plasmon_eV": 14.75, "interband_onset_eV": null, "reflectance_percent": {"450 nm": 50, "550 nm": 44, "633 nm": 41, "650 nm": 41}, "permittivity_at_633_nm": {"ε1": 9.6, "ε2": 13}, "interband_ε2": {"0.5 eV": 25, "0.75 eV": 12, "1 eV": 9.8, "1.25 eV": 10, "1.5 eV": 13, "2 eV": 12, "3 eV": 18, "5 eV": 12}, "colour_CIELAB": {"L*": 72, "a*": -2, "b*": -6, "C*": 6}, "sunlight_absorbed_by_an_opaque_piece_percent": 51, "daylight_through_a_10_nm_film_percent": 27, "width_of_hyperbolic_range_eV": 0.0, "absorption_of_a_small_sphere_in_water_um2_per_um3": {"400 to 700 nm": 10, "700 to 1350 nm": 8.0}, "mean_interband_ε2_from_800_to_2500_nm": 13}, "structure": {"cell": {"a": 3.16, "c": 9.502}, "sites": [["Sc", "1a", 0, 0, 0], ["Hf", "2g", 0, 0, 0.3317], ["Co", "1d", 0.5, 0.5, 0.5], ["Co", "2h", 0.5, 0.5, 0.1752]], "relaxed_in": "r²SCAN", "starting_structure": "a calculated one from the Alexandria database"}, "ground_state": {"method": "r²SCAN", "program": "dft", "energy_above_hull_meV_per_atom": 0, "magnetic_order": "ferromagnetic"}, "notes_on_the_results": {"notes": ["The free electrons' plasma energy is 4.21 eV (4.4 across c and 3.7 along c). The plasmon is given for light polarised across c, where the crystal conducts best. That polarisation's ε₁ first rises through zero at 1.15 eV, but with an ε₂ of 11 that is too damped to count as a plasmon. The lowest zero that is sharp, or has little loss, is the plasmon at 14.75 eV.", "Up to 8 eV, the mean ε₂ of the transitions between bands has a local peak of 20 at 2.8 eV. For light polarised across c, the ε₂ of the transitions between bands is already over 1 at 0.3 eV, the lowest energy that is looked at, so no onset is given. A clear window, in which it stays under 1 just above the plasmon, is looked for only where the plasmon lies under 5 eV.", "Between 0.5 and 5 eV, a small sphere of it in water absorbs with its most prominent peak at 1.08 eV, where its cross-section for each volume is 9.9 μm² per μm³ and ε is 0.40 + 10i for the polarisation that absorbs most. By 5 eV that cross-section has risen further, to 44. The sphere's plasmon needs ε₁ near −3.5 and a small ε₂.", "From 1.08 eV to 1.14 eV, ε₁ is negative for one polarisation and positive for another. But to count as hyperbolic it has to be larger in size than ε₂ in both, and no such range is 0.05 eV wide. Within that stretch it comes nearest at 1.10 eV, where ε is −1.7 + 12i across c and 1.3 + 10i along c."]}, "run_times": {"this_property": ["r²SCAN single point with independent-particle optics (6 atoms, 968 k-points, 484-point k-mesh for the optics, 121 bands, k·p interpolation between the k-points, spin-polarised): 2.4 min on 4 vCPUs (AMD EPYC)."]}}